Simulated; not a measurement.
{"formula": "C24H20BNa", "space_group": "I-42m", "property": "surface energy and band edges", "of": {"face": "(1 0 0)", "termination": "2 H, with 2 H at 0.84 Å, 2 C at 0.96 Å, 2 H at 1.33 Å, 2 C at 1.42 Å, 2 C at 1.71 Å and 2 C at 2.65 Å beneath it as cut"}, "method": {"name": "r²SCAN+rVV10 on a slab, with HSE06 for the band edges that are marked so", "program": "dft", "known_error": "In our tests on ten faces, ionisation energies were on average 0.4 eV off in HSE06 and 0.8 in r²SCAN, and up to 1.1 and 1.7 too low (MgO), and seven faces' affinities 0.3 and 0.4 eV off on average, and up to 0.9 and 1.2; the surface energy is untested."}, "notes": ["Layers, chains or molecules can stay where the learned potential left them, with forces under the limit, so the outer atoms' moves are unsure.", "The cut isn't flat, but goes round some atoms.", "The cut breaks no bond between nearest neighbours.", "The slab is bare and stoichiometric. A learned potential (PET-OMat) chose its cut and starting positions, from which r²SCAN+rVV10 relaxed it, with its middle held. A reconstruction may have been missed.", "The remaining notes are on the crystal's structure and ground state.", "The gap in r²SCAN+rVV10 is typically 20 to 30% too narrow, by our tests."], "values": {"surface_energy_J_per_m2": 0.11, "ionisation_energy_eV": 5.5, "electron_affinity_eV": 1.53, "ionisation_energy_hse06_eV": 5.88, "electron_affinity_hse06_eV": 1.17, "gap_at_face_eV": 3.97, "tensile_surface_stress_averaged_over_directions_N_per_m": 0.0, "outer_atoms_move_out_from_slab_middle_A": {"H": 0.02}}, "structure": {"cell": {"a": 11.332, "c": 7.126}, "sites": [["Na", "2a", 0, 0, 0], ["B", "2b", 0, 0, 0.5], ["C", "8i", 0.0804, 0.0804, 0.3584], ["C", "8i", 0.2149, 0.2149, 0.0976], ["C", "16j", 0.0402, 0.1891, 0.2876], ["C", "16j", 0.1063, 0.2557, 0.1613], ["H", "8i", 0.2337, 0.2337, 0.499], ["H", "16j", 0.0445, 0.2231, 0.6661], ["H", "16j", 0.0732, 0.3401, 0.1123]], "relaxed_in": "r²SCAN+rVV10", "starting_structure": "a measured one from the Crystallography Open Database", "slab": {"atoms": 138, "thickness_A": 17.0, "surface_cell": {"a": 7.13, "b": 11.33, "gamma": 90.0}}}, "ground_state": {"method": "r²SCAN+rVV10", "program": "dft", "energy_above_hull_meV_per_atom": 142, "magnetic_order": "none"}, "notes_on_the_results": {"notes": ["The remaining notes are on the crystal's structure and ground state.", "Its volume ends 7% smaller than in the measured structure from which it began. The calculation leaves out thermal and zero-point expansion."]}, "run_times": {"this_property": ["The learned potential PET-OMat, first guess at the structure, which DFT may not use (46 atoms): 17 s on 4 vCPUs (AMD EPYC).", "The learned potential PET-OMat, screening and relaxations of candidate slabs, 5 runs: from 15 s (at most 128 atoms) to 18 min (at most 200 atoms, 6 faces) on 16 vCPUs, summing to 39 min.", "r²SCAN+rVV10 relaxation in a fixed cell, 5 runs (cell with vacuum): from 32 s (92 atoms, 9 k-points, 6 steps) to 2.7 min (138 atoms, 3 k-points, 17 steps) on 16 vCPUs (AMD EPYC), summing to 5.4 min.", "r²SCAN+rVV10 single point, 8 runs: from 11 s (92 atoms, 4 k-points, cell with vacuum) to 50 s (138 atoms, 9 k-points, cell with vacuum) on 16 vCPUs (AMD EPYC), summing to 2.9 min.", "r²SCAN+rVV10 single point, 2 runs (46 atoms): 19 s (3×3×3 k-mesh) and 35 s (30 k-points) on 4 vCPUs (AMD EPYC).", "r²SCAN+rVV10 single point with band energies, 2 runs (138 atoms, cell with vacuum): 50 s (9 k-points, bands at 13 k-points) and 75 s (6 k-points, bands at 14 k-points) on 16 vCPUs (AMD EPYC).", "r²SCAN+rVV10 single point with band energies (46 atoms, 3×3×3 k-mesh, bands at 1 k-point): 15 s on 4 vCPUs (AMD EPYC).", "HSE06 single point with band energies (46 atoms, 3×3×3 k-mesh, bands at 5 k-points): 39 s on 16 vCPUs (AMD EPYC).", "HSE06 single point, 2 runs (92 atoms, 4 k-points, cell with vacuum): 50 to 73 s each on 16 vCPUs (AMD EPYC).", "Together these used 14 vCPU-hours.", "These runs were for 3 cuts of its faces together."]}}